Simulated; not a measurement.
{"subject": "Segregation of Mg in place of Cu to the (101)[010] symmetric tilt boundary of CuAl2 (θ phase)", "series": ["Guests in place of Cu at the (101)[010] symmetric tilt boundary of CuAl2 (θ phase), in which the guest changes", "Mg in place of Cu at the grain boundaries of CuAl2 (θ phase), in which the boundary changes"], "method": "Plane-wave PAW r²SCAN, at a cutoff of 450 eV, with no spin–orbit coupling, zero-point energy or entropy. The periodic cell has 168 sites and one guest for every 0.92 nm² of the boundary, 9.8 Å from its images. Its size is fixed, and its second boundary, whose atoms are held, is 13.3 Å away. The learned potential PET-MAD proposed forms at the boundary from 24 starts. r²SCAN relaxed 2 of those forms, mostly the likeliest to be lowest. The perfect crystal, in a cell of 96 sites, was searched likewise. Throughout, the perfect crystal included, the guest replaces one Cu atom. It may prefer another sort of site, which isn't compared here. A guest beside a vacancy wasn't tried, and a large one may lie lower there. Relaxations ran to 0.015 eV/Å, looser than the program's default, on 4 k-points with a Gaussian smearing of 0.25 eV. Each energy is a single point on 23 k-points, at a smearing of 0.15 eV, with a search for lower electronic states, extrapolated to no smearing. In those the program solves a few k-points and interpolates to the rest, which isn't its default, and the search's trials take a coarser mesh. The other cells' meshes are about as dense. The other methods are such single points on r²SCAN's lowest structures, scaled to their own volume of CuAl2: PBEsol (360 eV, lengths × 1.0011) and RPBE (360 eV, lengths × 1.0199). Neighbours are an element's atoms up to 1.25 times as far as its nearest. A Bader charge is left out where the program warned that the basins are ill-defined. A segregation energy is a form's energy less that of the guest's lowest form in the perfect crystal, so a negative one means that the boundary binds it. Whether the guest would dissolve or precipitate isn't tested.", "known_errors": "In our tests on 6 cases in conducting compounds, twice the area moved the lowest segregation energy by 0.03 eV on average (3% of the mean size, and at most 0.05 eV), and the change in the work of separation by 0.02 eV on average (2% of the mean size, and at most 0.03 eV). Harder searches on other potentials found a form over 0.05 eV lower, in the bulk or at the boundary, in 1 of 20 random cases, and on the faces in 1 of 20. The wider cells were of NiAl, RuAl and TiN, the searches were in those, ZrN and TaN, and neither had a silicide or an antisite.", "lab_check": "Too few measurements could be compared to pass or fail our segregation energies in conducting compounds. Against the only one, a loosely measured free energy in NiAl, r²SCAN bound the guest too strongly, by 438% of the measured size.", "clean_boundary": {"method": "r²SCAN", "crystal": "θ phase", "disorientation_deg": 77.37, "energy_J_m2": 0.232, "excess_volume_A": 0.16, "work_of_separation_J_m2": 2.21, "roomiest_hole_radius_A": 1.97, "roomiest_hole_radius_in_the_bulk_A": 1.85, "repeat_in_coincidence_cells": 1, "found_by": "A search of 2,770 trials on interatomic potentials, ranked by the learned PET-MAD, varied the grains' slide, the boundary's number of atoms and its repeat, at the crystal's composition. r²SCAN relaxed the lowest candidates, and this is the lowest of those that ended soundly, or the simplest that ties with it. Another form lies within 3% of its energy."}, "in_the_perfect_crystal": [{"form": "in place of Cu", "r²SCAN": {"site_without_the_guest": {"neighbours": "2 Cu at a mean 2.40 Å and 8 Al at a mean 2.56 Å", "Voronoi_volume_A3": 12.1}, "guest_to_neighbours_A": {"Cu": [2.4, 2.4], "Al": [2.71, 2.71, 2.71, 2.71, 2.71, 2.71, 2.71, 2.71]}, "guest_Voronoi_volume_A3": 14.0, "largest_move_of_the_host_A": 0.16, "guest_Bader_charge_e": 1.51}}], "at_the_boundary": [{"form": "in place of Cu, 1.6 Å from the plane", "such_places_per_nm2": 8.67, "r²SCAN": {"site_without_the_guest": {"neighbours": "8 Al at a mean 2.57 Å and 2 Cu at a mean 2.45 Å", "Voronoi_volume_A3": 12.4}, "guest_off_that_site_A": 0.73, "guest_to_neighbours_A": {"Cu": [2.54, 2.57], "Al": [2.67, 2.7, 2.74, 2.78, 2.79, 3.02, 3.13, 3.15]}, "guest_Voronoi_volume_A3": 17.0, "largest_move_of_the_host_A": 0.77, "segregation_energy_eV": -0.36}}, {"form": "in place of Cu, on the plane", "such_places_per_nm2": 4.34, "r²SCAN": {"site_without_the_guest": {"neighbours": "8 Al at a mean 2.57 Å and 2 Cu at a mean 2.49 Å", "Voronoi_volume_A3": 12.6}, "guest_off_that_site_A": 0.33, "guest_to_neighbours_A": {"Cu": [2.57, 2.59], "Al": [2.67, 2.71, 2.76, 2.76, 2.82, 2.83, 2.86, 2.87]}, "guest_Voronoi_volume_A3": 16.1, "largest_move_of_the_host_A": 0.49, "guest_Bader_charge_e": 1.5, "segregation_energy_eV": -0.29}}], "lowest_form": {"segregation_energy_eV": {"r²SCAN": -0.36, "PBEsol": -0.23, "RPBE": -0.32}, "agreement": "The methods agree on the sign. In r²SCAN, PBEsol and RPBE the boundary binds the guest. They span 0.13 eV, or 36% of the largest."}, "cohesion": {"method": "The cell is parted at the weakest cut that was found for the clean boundary (others may be as weak) by 13 Å of vacuum, with a dipole correction, and relaxed. The change in the work of separation is the guest's energy on the faces less that in its lowest form at the boundary (Rice and Wang's measure), so a positive one strengthens it and a negative one embrittles it. This is ideal brittle parting, with no plasticity, and it matters only as far as the guest gathers there. r²SCAN relaxed 2 of the potential's forms on the faces.", "lab_check": "Too few measurements could be compared to pass or fail our changes to cohesion in conducting compounds. r²SCAN had the right sign for 0 of 2 guests that mechanical tests find to strengthen NiAl's boundaries, or for 2 of 2 with the guest left where the cut finds it. No other compound was checked.", "with_the_guest_in_its_lowest_form_on_or_just_under_either_face": {"form": "in place of Cu, 0.4 Å beyond the outermost plane of a face that ends in Al and Cu", "r²SCAN": {"site_without_the_guest": {"neighbours": "6 Al at a mean 2.52 Å and 1 Cu at a mean 2.48 Å"}, "guest_off_that_site_A": 0.76, "guest_to_neighbours_A": {"Al": [2.77, 2.83, 2.87, 2.94, 2.98, 3.17], "Cu": [2.92]}, "largest_move_of_the_host_A": 1.01, "guest_Bader_charge_e": 1.37, "change_in_work_function_eV": -0.21, "segregation_energy_eV": -1.58}, "change_in_work_of_separation_eV_per_guest": {"r²SCAN": -1.23, "PBEsol": -1.31, "RPBE": -0.96}, "at_this_coverage": {"r²SCAN": {"J_m2": -0.21, "percent_of_the_clean_work": -9.7}}, "agreement": "The methods agree on the sign. In r²SCAN, PBEsol and RPBE it lowers the work of separation of the boundary. They span 0.35 eV, or 27% of the largest."}, "with_the_guest_left_where_that_cut_finds_it": "the same form"}, "structure": {"about": "The lowest form at the boundary, relaxed in r²SCAN, in Å, from the guest outwards. The boundary is normal to z.", "cell": [[9.002, -3.842, 0.0], [6.001, 7.685, 0.0], [0.0, 0.0, 26.559]], "atoms": "Mg 0.00 0.00 0.00; Cu -0.64 1.83 1.64; Cu -0.51 -1.29 -2.17; Al 1.57 0.22 -2.15; Al 0.13 -2.70 -0.02; Al -2.19 -0.22 1.62; Al 0.34 2.63 -0.83; Al 1.52 0.29 2.32; Al -2.60 -1.36 -0.74; Al -2.51 1.86 -0.07; Al -1.50 1.02 -2.58; Cu 2.18 -1.99 1.51; Cu -0.69 0.23 3.53; Al 3.24 1.62 0.00; Al 3.31 -1.33 -0.81; Al 1.43 3.10 1.61; Al 0.20 -2.20 3.12; Al 1.50 -2.80 -2.61; Cu 2.44 2.57 -2.27; Al -1.78 -3.64 1.74; Cu 2.49 -3.63 -0.37; Al -1.55 -3.66 -1.99; Al 0.37 -0.45 -4.51; Cu -3.74 -2.07 1.61; Al 0.39 2.53 -3.82; Al -2.70 1.82 3.26; Al 4.29 -0.60 1.60; Al -1.72 4.07 1.67; Al -2.59 -1.29 -3.76; Al 0.25 2.57 3.99; Al -1.56 4.05 -1.95; Cu 2.46 4.07 -0.35; Al -4.49 0.16 -1.92; Cu -3.57 2.53 -2.24; Cu 2.46 1.09 -4.21; Cu -0.56 -2.78 -4.12; Al -2.73 -1.31 3.99; Al 1.44 -4.61 1.58; Al 3.45 1.84 3.27; Al -4.85 0.24 1.70; Al 3.40 -1.30 -3.82; Al 4.47 1.05 -2.62; Al 0.34 -5.22 -0.84; Al 3.26 -1.30 3.98; Al 1.37 0.23 5.13; Cu 5.39 0.25 -0.37; Cu -3.57 1.04 -4.12; Cu 2.36 -3.58 3.55; Cu -0.65 -1.29 5.41; Cu 5.32 1.80 1.57; Al -4.51 -2.78 -2.61; Cu 2.35 4.11 3.59; Al -1.54 1.04 -5.66; Al -5.67 -2.19 -0.01; Al -1.61 1.06 5.80; Al -2.61 3.38 -4.47; Al 0.39 -5.14 -3.81; Cu -0.56 4.87 -4.13; Cu 5.38 0.26 3.57; Al 0.27 -5.11 3.95; Cu 2.35 2.57 5.45; Al -1.61 -3.63 5.11; Al 1.48 -2.80 -5.67; Cu 2.42 -0.46 -6.03; Al 1.38 -2.78 5.76; Al 3.38 3.42 -4.51; Al -1.62 4.08 5.12; Al -1.55 -1.95 -6.33; Al 1.46 1.90 -6.37; Al -4.62 0.21 5.10; Al -5.73 -2.16 3.22; Cu -0.59 3.38 -6.01; Cu -3.59 -0.46 -6.00; Cu -3.66 2.57 5.45; Cu -6.56 -1.31 -2.25; Al -5.62 -0.46 -4.46; Al 4.49 1.04 -5.68; Al 4.40 1.07 5.81; Cu -0.57 -4.29 -6.01; Al 0.31 2.55 6.98; Al 0.36 -0.46 -7.53; Al -2.68 -1.28 6.98; Al 0.31 -0.45 7.65; Cu 2.35 1.06 7.31; Al -4.54 -2.79 -5.68; Al 3.30 -1.30 6.98; Cu -0.65 -2.78 7.30; Al -4.61 -2.77 5.81; Al 4.46 -1.96 -6.34; Cu -0.60 1.89 -7.89; Cu -3.65 1.06 7.31; Cu 2.41 -1.95 -7.90; Al -2.64 0.38 -8.19; Al 0.32 -5.13 6.98; Al -2.64 3.39 -7.53; Cu -6.66 -1.28 5.44; Al -2.69 3.40 7.66; Cu -0.65 4.90 7.31; Al 3.37 0.39 -8.21; Cu -3.60 -1.94 -7.89; Al 0.37 -3.45 -8.20; Al 3.37 3.40 -7.54; Al 3.32 3.40 7.66; Al -1.60 1.05 8.83; Al 0.36 4.23 -8.20; Al 1.40 -2.79 8.82; Al -5.64 -0.45 -7.53; Cu 2.36 -0.45 9.18; Al -5.69 -0.45 7.64; Al 1.49 1.89 -9.34; Al -1.51 -1.95 -9.34; Cu 5.41 1.90 -7.89; Cu -0.65 0.36 -9.74; Al 1.41 1.90 9.51; Cu -0.64 3.39 9.18; Al -1.60 -1.94 9.51; Cu -3.64 -0.44 9.18; Al 4.40 1.05 8.84; Al 7.46 1.88 -6.34; Cu -0.64 -4.29 9.18; Al 1.45 -1.09 -10.13; Al -4.60 -2.79 8.84; Al -4.50 1.89 -9.34; Al -1.55 2.76 -10.13; Cu 2.35 -3.48 -9.74; Al 4.41 -1.94 9.51; Al 0.32 -0.45 10.69; Cu -3.65 -3.48 -9.74; Al -1.50 5.73 -9.34; Cu 5.35 0.36 -9.74; Al -4.55 -1.09 -10.13; Cu -0.63 1.89 11.06; Al 4.45 2.76 -10.13; Cu 2.37 -1.95 11.05; Al -2.68 3.39 10.69; Al -2.66 0.39 11.37; Al 3.33 3.39 10.69; Cu -0.57 -1.18 -11.70; Al 0.39 1.27 -11.70; Cu -3.63 -1.95 11.06; Al 3.34 0.38 11.37; Al 0.34 -3.46 11.37; Al -2.54 0.40 -11.70; Al -5.67 -0.45 10.70; Al 0.34 4.23 11.37; Al 0.46 -3.44 -11.70; Al 7.41 1.90 9.51; Al 3.46 0.40 -11.70; Cu 2.43 2.66 -11.70; Al -2.61 -2.57 -11.70; Cu 5.37 1.90 11.06; Al 3.39 -2.57 -11.70; Al 0.46 4.25 -11.70; Cu -3.57 2.66 -11.70; Al 1.48 1.90 12.50; Al -1.52 -1.95 12.50; Cu -0.65 0.36 12.90; Al 1.45 -1.09 -13.27; Al 6.39 1.27 -11.70; Al 4.47 -1.95 12.50; Cu -6.57 -1.18 -11.70; Cu 2.35 -3.48 12.90; Al -1.55 2.76 -13.27; Cu -3.65 -3.48 12.90; Cu 5.35 0.36 12.90; Al -4.55 -1.09 -13.27; Al 4.45 2.76 -13.27; Al 7.48 1.89 12.50"}, "run_times": ["relaxations with the learned potential PET-MAD, which propose the guest's sites, 3 runs (96 to 168 atoms): 74 to 243 s each on 16 vCPUs (AMD EPYC).", "r²SCAN relaxation, 11 runs (96 to 168 atoms): 82 to 736 s each on 8 vCPUs (AMD EPYC, Intel Xeon).", "r²SCAN single point, with a search for lower electronic states, in the DFT code, 2 runs (96 atoms): 375 to 380 s each on 8 vCPUs (AMD EPYC).", "PBEsol stresses of the perfect crystal, for its lattice, in the DFT code (6 atoms): 51 s on 16 vCPUs (AMD EPYC).", "PBEsol single point, with a search for lower electronic states, in the DFT code, 2 runs (96 atoms): 146 to 158 s each on 8 vCPUs (AMD EPYC).", "RPBE stresses of the perfect crystal, for its lattice, in the DFT code (6 atoms): 49 s on 16 vCPUs (AMD EPYC).", "RPBE single point, with a search for lower electronic states, in the DFT code, 2 runs (96 atoms): 138 to 187 s each on 8 vCPUs (AMD EPYC).", "r²SCAN single point, with a search for lower electronic states, in the DFT code, 3 runs (168 atoms): 26 to 46 s each on one H200.", "r²SCAN single point, with a search for lower electronic states, in the DFT code, 2 runs (168 atoms): 31 to 39 s each on one H100.", "PBEsol single point, with a search for lower electronic states, in the DFT code (168 atoms): 353 s on 16 vCPUs (AMD EPYC).", "PBEsol single point, with a search for lower electronic states, in the DFT code, 3 runs (168 atoms): 16 to 26 s each on one H200.", "RPBE single point, with a search for lower electronic states, in the DFT code (168 atoms): 402 s on 16 vCPUs (AMD EPYC).", "RPBE single point, with a search for lower electronic states, in the DFT code, 3 runs (168 atoms): 18 to 35 s each on one H200."]}